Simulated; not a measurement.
{"formula": "NbW2Mo", "space_group": "Immm", "property": "electric field gradients and quadrupole couplings", "method": {"name": "r²SCAN", "program": "dft", "known_error": "In our tests on 74 crystals, 83 quadrupole couplings of various elements lay typically 10% from the measured ones, and within 25% four times in five, though small ones can be far off."}, "notes": ["The gradients are for atoms at rest. Vzz is the tensor's principal value of largest size. A coupling is the size of eQVzz/h, for the isotope's tabulated quadrupole moment Q (Stone, IAEA, INDC(NDS)-0833, 2021).", "Spin–orbit coupling is left out, which can move the gradients at and beside W. In our tests it moved some heavy elements' by next to nothing, and Bi's in Bi₂Se₃ by over half.", "We haven't compared a gradient at W with measurement, so the known error doesn't cover it."], "caution": "Some of these results are doubtful; see the notes after them.", "structure": {"cell": {"a": 3.189, "b": 4.499, "c": 9.075}, "sites": [["Nb", "2a", 0, 0, 0], ["W", "4j", 0.5, 0, 0.2534], ["Mo", "2c", 0.5, 0.5, 0]], "relaxed_in": "r²SCAN", "starting_structure": "a calculated one, made by putting other elements into a structure from the Materials Project or the Crystallography Open Database and relaxing it with the learned potential PET-OMat"}, "values": {"sites": {"Nb": {"Vzz_1e21_V_per_m2": -1.83, "asymmetry": 0.69, "Vzz_axis": "along c", "isotope": "93Nb", "quadrupole_coupling_size_MHz": 14.1, "highest_NQR_line_MHz": 2.26}, "W": {"Vzz_1e21_V_per_m2": -6.45, "asymmetry": 0.71}, "Mo": {"Vzz_1e21_V_per_m2": 3.68, "asymmetry": 0.52, "isotope": "95Mo", "quadrupole_coupling_size_MHz": 1.96, "highest_NQR_line_MHz": 0.56}}}, "ground_state": {"method": "r²SCAN", "program": "dft", "energy_above_hull_meV_per_atom": 9, "magnetic_order": "none"}, "notes_on_the_results": {"notes": ["By Löwdin's projections, Nb's d orbitals hold 4.31 electrons, and dxy + dx²−y² − (dxz + dyz)/2 − dz² is −0.02, with z along the axis of Vzz. These counts move charge from anions to cations, so they compare only between sites with like neighbours, and to about 0.03 electron. A positive imbalance makes Vzz more positive, but uneven p orbitals, which aren't counted, often outweigh it.", "At W and Mo, a coarser mesh of k-points may change the gradient by up to a quarter, or by 0.04 × 10²¹ V/m² where it is small.", "The remaining notes are on the crystal's structure and ground state.", "Another structure of this formula, one from OQMD in space group F-43m, lies 8 meV per atom below the crystal."]}, "run_times": {"this_property": ["r²SCAN single point with electric field gradients, 2 runs (4 atoms): 11 s (6,561 k-points) and 24 s (16,000 k-points) on 16 vCPUs (AMD EPYC).", "r²SCAN single point (4 atoms, 3,456 k-points): 32 s on 4 vCPUs (AMD EPYC).", "Together these used 11 vCPU-minutes."]}}